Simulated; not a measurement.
{"series": "Core levels after adsorption of OHx on hydroxylated monoclinic HfO₂(-111), with 2.3 terminal OH, 2.3 bridging OH and 2.3 H₂O per nm²", "what_changes": "the number of H", "about": "These values are gathered from the members' own records, and the series may have further members that aren't given here. A pair of members is compared in the methods that have both. The methods disagree on it if two put it in opposite orders, each by more than any stated margin, and it's otherwise too close to tell if one is within that margin. Signs are counted likewise. A percentage is null where the mean size is within the margin. Agreement between methods doesn't show that they're right.", "quantities": [{"quantity": "O 1s binding energy from the clean face's vacuum level, in eV", "methods_and_checks": ["Plane-wave PAW DFT in VASP 6.6.1, as the difference of total energies with and without a core hole, corrected on a surface for the hole's periodic images. Each functional takes the same structure, which r²SCAN+rVV10 in our DFT code relaxed, mostly from a learned potential's proposal. Each element's binding energies are tied to one measured line, so the functionals' agreement on their size shows little, and it's their changes between members that test them. The runs have a frozen core, and on our test molecules r²SCAN's 2p shifts of Al, Si, P and S were on average 6 to 7% larger than all-electron PySCF's, by up to 0.6 eV, and some metals' were off by as large a share or more. A small shift whose initial- and final-state parts nearly cancel can be off by a larger one. A member with unlike atoms of an element gives the sort that its note names. Unless the quantity names an element, that atom can be of another element from one member to the next, as the one that binds comes first. Outside metals each face has its own zero, its vacuum level, so a change of binding energy between faces includes that of their potentials, and spectra wouldn't show it as it stands. Members can differ in their site and coverage, and their own records have the known errors."], "members": [{"member": "O", "note": "1s of O, bonded to O and 2 Hf of the surface; its own record has a doubt; its sort is unchecked against measurements. Its energy was slow to settle, probably as electrons drifted into a level that the hole pulls down, so every functional's value may include some or all of that transfer.", "r²SCAN": 537.04, "HSE06": 537.18, "PBEsol": 537.1}, {"member": "H2O", "note": "1s of O in H2O, bonded to 2 H, and to Hf of the surface; its sort is unchecked against measurements", "r²SCAN": 538.13, "HSE06": 538.15, "PBEsol": 538.03}], "agreement": {"margin": 0.1, "all methods": {"on_each_member's_sign": {"agree": 2, "disagree": 0}, "on_each_pair's_order": {"agree": 1, "disagree": 0}}, "HSE06 against r²SCAN": {"on_each_member's_sign": {"agree": 2, "disagree": 0}, "on_each_pair's_order": {"agree": 1, "disagree": 0}, "mean_difference": 0.08, "mean_absolute_difference_as_percent_of_the_mean_size": 0.0, "mean_absolute_difference_in_changes_between_members_as_percent_of_their_mean_size": 11.0}, "PBEsol against r²SCAN": {"on_each_member's_sign": {"agree": 2, "disagree": 0}, "on_each_pair's_order": {"agree": 1, "disagree": 0}, "mean_difference": -0.02, "mean_absolute_difference_as_percent_of_the_mean_size": 0.0, "mean_absolute_difference_in_changes_between_members_as_percent_of_their_mean_size": 14.7}}}, {"quantity": "shift from the substrate's own line, of a surface atom that the species has changed, in eV", "methods_and_checks": ["Plane-wave PAW DFT in VASP 6.6.1, as the difference of total energies with and without a core hole, corrected on a surface for the hole's periodic images. Each functional takes the same structure, which r²SCAN+rVV10 in our DFT code relaxed, mostly from a learned potential's proposal. Each element's binding energies are tied to one measured line, so the functionals' agreement on their size shows little, and it's their changes between members that test them. The runs have a frozen core, and on our test molecules r²SCAN's 2p shifts of Al, Si, P and S were on average 6 to 7% larger than all-electron PySCF's, by up to 0.6 eV, and some metals' were off by as large a share or more. A small shift whose initial- and final-state parts nearly cancel can be off by a larger one. A member with unlike atoms of an element gives the sort that its note names. Unless the quantity names an element, that atom can be of another element from one member to the next, as the one that binds comes first. Outside metals each face has its own zero, its vacuum level, so a change of binding energy between faces includes that of their potentials, and spectra wouldn't show it as it stands. Members can differ in their site and coverage, and their own records have the known errors."], "members": [{"member": "O", "note": "4f7/2 of surface Hf bonded to 6 O, and to O of the species; its sort is unchecked against measurements", "r²SCAN": 0.06, "HSE06": 0.08, "PBEsol": 0.06}, {"member": "H2O", "note": "4f7/2 of surface Hf bonded to 6 O, and to O of the species; its sort is unchecked against measurements", "r²SCAN": 0.26, "HSE06": 0.28, "PBEsol": 0.25}], "agreement": {"margin": 0.1, "all methods": {"on_each_member's_sign": {"agree": 1, "disagree": 0, "too_close_to_tell": 1}, "on_each_pair's_order": {"agree": 1, "disagree": 0}}, "HSE06 against r²SCAN": {"on_each_member's_sign": {"agree": 1, "disagree": 0, "too_close_to_tell": 1}, "on_each_pair's_order": {"agree": 1, "disagree": 0}, "mean_difference": 0.02, "mean_absolute_difference_as_percent_of_the_mean_size": 12.5, "mean_absolute_difference_in_changes_between_members_as_percent_of_their_mean_size": 0.0}, "PBEsol against r²SCAN": {"on_each_member's_sign": {"agree": 1, "disagree": 0, "too_close_to_tell": 1}, "on_each_pair's_order": {"agree": 1, "disagree": 0}, "mean_difference": -0.005, "mean_absolute_difference_as_percent_of_the_mean_size": 3.1, "mean_absolute_difference_in_changes_between_members_as_percent_of_their_mean_size": 5.0}}}]}